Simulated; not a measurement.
{"formula": "PbSe", "space_group": "Fm-3m", "property": "a dopant's or impurity's charge states, levels and formation energy", "of": {"defect": "Ru on Pb's site"}, "series": ["Guests on Pb's site in PbSe (Fm-3m)", "Ru on Pb's site in different crystals"], "results": {"r²SCAN+rVV10": {"method": {"name": "r²SCAN+rVV10 supercell at one k-point, searched from several starting structures in PBEsol, corrected for its size, and set against HSE06's band edges, with the energies of the states that are stable or nearly so from a larger supercell of 128 atoms at four k-points", "program": "VASP 6.6.1 for the supercells and the alignment of the band edges, and our DFT code for the host's permittivities, gap in HSE06 and competing phases, with our own scripts for the search, the relaxations and the size correction", "known_error": "As it's run here, against 33 measured levels of 4d and 5d metals on a site (21 in Si or Ge), this method was 0.18 eV off on average, or 14% of the gap (35% at worst), and mostly too high, where guessing mid-gap is 26% off. Any that it didn't find in the gap (5) count as at its edge. That passed our mark. For impurities of all sorts it missed our pass mark in Ge, since it lacked over a fifth of the levels and it often mistook the change from one guest to another: 29 levels were 24% of the gap off on average, and mostly too high. The tests of the method as it's run here weren't blind: the calculation, and our rules for which values count, were refined after results on those cases had been seen, though nothing was fitted to them. Formation energies were checked only for 8 interstitial 3d metals in Si, and were 0.43 eV (16%) from measured ones on average, and mostly too low.", "formation_energies": "They are VASP's, all lowered by 0.02 eV, which is our DFT code's difference from it on single points at a charge of +1, each with its own elements. That is because VASP's PAW files here are lighter."}, "values": {"host_band_gap_in_HSE06_eV": 0.72, "stable_charges": [3, 2, 1, 0], "transition_levels": [{"charges": "+3/+2", "above_valence_band_eV": 0.02, "below_conduction_band_eV": 0.7}, {"charges": "+2/+1", "above_valence_band_eV": 0.17, "below_conduction_band_eV": 0.55}, {"charges": "+1/0", "above_valence_band_eV": 0.5, "below_conduction_band_eV": 0.22}], "formation_energy_with_fermi_level_at_valence_band_top_eV": {"+3": 1.71, "+2": 1.73, "+1": 1.9, "0": 2.4, "-1": 3.45, "-2": 4.23}, "formation_energy_with_fermi_level_in_mid_gap_eV": 2.26, "growth_for_these_energies": {"favours_the_defect": "most", "chemical_potentials_from_elements_at_0_K_eV": {"Ru": 0.0, "Pb": -0.51}, "in_equilibrium_with": ["elemental Ru", "solid RuSe₂ from the Materials Project"]}, "unpaired_electrons": {"+3": 3, "+2": 2, "+1": 1, "0": 0}, "capture_of_a_carrier": {"charge_before": 0, "captures": "hole", "zero_phonon_line_eV": 0.5, "relaxation_energy_eV": 0.15, "mean_phonon_energy_meV": null, "huang_rhys_factor": null, "classical_barrier_to_nonradiative_capture_eV": null, "emission_peak_if_radiative_eV": 0.35, "emission_width_at_300_K_eV": 0.21}}, "bader_charges": {"method": "Bader's partition of r²SCAN+rVV10's density in our DFT code, on VASP's structures and spins, in units of e. They are usually much smaller than formal charges.", "by_the_cell's_charge": {"+3": {"guest": 0.77, "atom_that_it_replaces": 0.96, "nearest_neighbours": [{"element": "Se", "count": 6, "mean_charge": -0.74, "in_the_perfect_crystal": -0.96}]}, "+2": {"guest": 0.73, "atom_that_it_replaces": 0.96, "nearest_neighbours": [{"element": "Se", "count": 6, "mean_charge": -0.78, "in_the_perfect_crystal": -0.96}]}, "+1": {"guest": 0.65, "atom_that_it_replaces": 0.96, "nearest_neighbours": [{"element": "Se", "count": 6, "mean_charge": -0.81, "in_the_perfect_crystal": -0.96}]}, "0": {"guest": 0.49, "atom_that_it_replaces": 0.96, "nearest_neighbours": [{"element": "Se", "count": 6, "mean_charge": -0.84, "in_the_perfect_crystal": -0.96}]}}}, "second_code": {"method": "Our DFT code repeated the stable states in r²SCAN+rVV10 as single points on VASP's structures and spins, with its own PAW files and its own energies of the elements. It then searched each for a lower electronic state, with the spin free and the atoms held. The structures, the band edges, any change in a larger supercell and any hydrogen-like estimate are taken from the first calculation, so those aren't checked.", "levels_above_valence_band": {"(+3/+2)": {"VASP_eV": 0.02, "dft_eV": 0.01, "difference_as_percent_of_the_gap": -1.5}, "(+2/+1)": {"VASP_eV": 0.17, "dft_eV": 0.16, "difference_as_percent_of_the_gap": -1.9}, "(+1/0)": {"VASP_eV": 0.5, "dft_eV": 0.52, "difference_as_percent_of_the_gap": 2.2}}, "formation_energy_from_the_elements_in_mid_gap": {"VASP_eV": 2.79, "dft_eV": 2.78, "difference_as_percent": -0.6}, "search_by_charge": {"+3": "It found no state more than 0.05 eV lower.", "+2": "It found no state more than 0.05 eV lower.", "+1": "It found no state more than 0.05 eV lower.", "0": "It found no state more than 0.05 eV lower."}}, "g0w0": {"method": "Our DFT code ran G₀W₀ from r²SCAN, without spin–orbit coupling, on the host's own cell, with a k-mesh of 4×4×4, and on the defect's closed shells, with the supercell's 54 sites and one k-point. A closed shell's quasiparticle gives the level with the atoms held, and our own code corrects that for the cell's size, taking its charge as a point. VASP's energy of the relaxation that follows is added where an electron leaves, and subtracted where one arrives. A level that takes several electrons at once is the mean of its steps. These levels weren't converged in the cell's size or checked against measurements, and a d or f level can depend strongly on the functional from which G₀W₀ starts.", "host's_gap_eV": 0.86, "levels": {"(+1/0)": {"r²SCAN+rVV10's_level_as_percent_of_HSE06's_gap": 70, "doubt": "Our DFT code warned of this quasiparticle, or it mixes several of r²SCAN's orbitals.", "G₀W₀'s_level_above_its_valence_band_eV": 0.64, "as_percent_of_its_gap": 74, "steps": [{"from_charge": 0, "to_charge": 1, "G₀W₀'s_level_with_the_atoms_held_eV": 0.47, "r²SCAN+rVV10's_relaxation_energy_eV": 0.15, "change_in_a_larger_supercell_eV": 0.03}]}}}}, "HSE06": {"method": {"name": "HSE06 supercell at one k-point, with the atoms relaxed from where r²SCAN+rVV10 left them after a search in PBEsol, and corrected for its size, with r²SCAN+rVV10's changes of energy in a larger supercell of 128 atoms at four k-points", "program": "Our DFT code, after the semilocal runs in VASP 6.6.1, with our own scripts for the search, the relaxations and the size correction", "known_error": "As it's run here, against 33 measured levels of 4d and 5d metals on a site (21 in Si or Ge), this method was 0.12 eV off on average, or 10% of the gap (32% at worst), and mostly too high, where guessing mid-gap is 26% off. Any that it didn't find in the gap (6) count as at its edge. That passed our mark. For impurities of all sorts it missed our pass mark in Ge, since it lacked over a fifth of the levels and it often mistook the change from one guest to another: 30 levels were 24% of the gap off on average, and mostly too high. The tests of the method as it's run here weren't blind: the calculation, and our rules for which values count, were refined after results on those cases had been seen, though nothing was fitted to them."}, "values": {"host_band_gap_eV": 0.72, "stable_charges": [1, 0], "transition_levels": [{"charges": "+1/0", "above_valence_band_eV": 0.41, "below_conduction_band_eV": 0.31}], "capture_of_a_carrier": {"charge_before": 0, "captures": "hole", "zero_phonon_line_eV": 0.41, "relaxation_energy_eV": 0.16, "mean_phonon_energy_meV": null, "huang_rhys_factor": null, "classical_barrier_to_nonradiative_capture_eV": null, "emission_peak_if_radiative_eV": 0.26, "emission_width_at_300_K_eV": 0.21}}}, "DD-RSH-CAM": {"method": {"name": "DD-RSH-CAM supercell at one k-point, with the atoms relaxed from where r²SCAN+rVV10 left them after a search in PBEsol, and corrected for its size, with r²SCAN+rVV10's changes of energy in a larger supercell of 128 atoms at four k-points", "program": "Our DFT code, after the semilocal runs in VASP 6.6.1, with our own scripts for the search, the relaxations and the size correction", "known_error": "As it's run here, against 31 measured levels of 4d and 5d metals on a site (21 in Si or Ge), this method was 0.17 eV off on average, or 13% of the gap (32% at worst), and mostly too high, where guessing mid-gap is 25% off. Any that it didn't find in the gap (6) count as at its edge. That passed our mark. It gave no value for 2 more. For impurities of all sorts it missed our pass mark in Ge, since it lacked over a fifth of the levels and it often mistook the change from one guest to another: 30 levels were 23% of the gap off on average, and mostly too high. The tests of the method as it's run here weren't blind: the calculation, and our rules for which values count, were refined after results on those cases had been seen, though nothing was fitted to them."}, "values": {"host_band_gap_eV": 0.54, "stable_charges": [1, 0], "transition_levels": [{"charges": "+1/0", "above_valence_band_eV": 0.27, "below_conduction_band_eV": 0.26}], "capture_of_a_carrier": {"charge_before": 0, "captures": "hole", "zero_phonon_line_eV": 0.27, "relaxation_energy_eV": 0.16, "mean_phonon_energy_meV": null, "huang_rhys_factor": null, "classical_barrier_to_nonradiative_capture_eV": null, "emission_peak_if_radiative_eV": null, "emission_width_at_300_K_eV": null}}}}, "formation_energy_from_the_elements_in_mid_gap": {"about": "The guest comes from its element at 0 K, and any atom that it replaces returns to its own, so no compound limits their chemical potentials. The Fermi level is in the middle of HSE06's gap, and each method has its own lowest charge there. The elements have r²SCAN's structures and magnetic orders in each method, but for weak moments and moves worth under 0.05 eV, and any change that r²SCAN found in a larger supercell is added in each. Unless it's noted otherwise, the r²SCAN and rev-vdW-DF2 values are VASP's, shifted by our DFT code's difference from it on single points in r²SCAN. The HSE06 value comes from the same code and supercells as its levels, with no dispersion forces. The rev-vdW-DF2 value comes from single points in VASP on r²SCAN's structures and spins, at each charge within 0.5 eV of the lowest in r²SCAN. HSE06's and rev-vdW-DF2's formation energies haven't been checked against measurements. HSE06's value rests on elemental Ru, and a hybrid is poorly suited to a metal with partly filled d bands.", "r²SCAN+rVV10": {"program": "VASP, shifted towards our DFT code", "charge": 1, "energy_eV": 2.78}, "HSE06": {"program": "our DFT code", "charge": 1, "energy_eV": 2.04, "by_charge_with_fermi_level_at_valence_band_top_eV": {"+1": 1.68, "0": 2.09}}, "rev-vdW-DF2": {"program": "VASP, shifted towards our DFT code", "charge": 1, "energy_eV": 2.75}, "agreement": {"on_the_sign": "they agree", "spread_eV": 0.74, "spread_as_percent_of_the_mean_size": 29}}, "explaining_quantities": {"about": "These are for the first supercell, and the charges that came out stable, except those whose energy is only an estimate. Each functional relaxes from the last one's structure, and stops once it's predicted to gain under 8 meV more (16 in r²SCAN, after its first step), so distances may be a few hundredths of an Å off its own minimum, or still the last one's. One k-point can split bonds that should be equal, by as much as 6% for a soft centre in a narrow gap, and so a splitting of that size doesn't show a real distortion. A guest's move off its site may be false too. Orbitals are Kohn–Sham ones at the supercell's one k-point, which misses the band edges, and count from that functional's own valence-band top with no correction for the cell's charge, so they aren't transition levels. The nearest atoms needn't all be bonded.", "host_band_edges_on_r²SCAN+rVV10's_structure_with_the_mean_potentials_aligned": {"r²SCAN+rVV10": {"valence_band_top_eV": 0.0, "conduction_band_bottom_eV": 0.57}, "HSE06": {"valence_band_top_eV": -0.12, "conduction_band_bottom_eV": 0.6}}, "host_static_permittivity_in_r²SCAN_principal_values": [215.4, 215.4, 215.4], "r²SCAN+rVV10": {"moments_and_shares": "within VASP's atomic spheres", "nearest_atoms_of_the_replaced_atom_Å": {"Se": [3.07, 3.07, 3.07, 3.07, 3.07, 3.07]}, "by_charge": {"+3": {"nearest_atoms_Å": {"Se": [2.55, 2.55, 2.6, 2.6, 2.61, 2.61]}, "guest_off_its_site_Å": 0.0, "largest_move_of_a_host_atom_Å": 0.52, "the_cell's_moment_μB": 3, "moment_on_the_guest_μB": 1.46, "highest_filled_orbital": {"eV": -0.31, "percent_on_the_guest": 7}, "lowest_empty_orbital": {"eV": -0.01, "percent_on_the_guest": 61}}, "+2": {"nearest_atoms_Å": {"Se": [2.58, 2.6, 2.61, 2.61, 2.61, 2.62]}, "guest_off_its_site_Å": 0.02, "largest_move_of_a_host_atom_Å": 0.5, "the_cell's_moment_μB": 2, "moment_on_the_guest_μB": 1.15, "highest_filled_orbital": {"eV": -0.19, "percent_on_the_guest": 59}, "lowest_empty_orbital": {"eV": 0.14, "percent_on_the_guest": 58}}, "+1": {"nearest_atoms_Å": {"Se": [2.57, 2.58, 2.58, 2.64, 2.65, 2.69]}, "guest_off_its_site_Å": 0.04, "largest_move_of_a_host_atom_Å": 0.52, "the_cell's_moment_μB": 1, "moment_on_the_guest_μB": 0.74, "highest_filled_orbital": {"eV": 0.02, "percent_on_the_guest": 56}, "lowest_empty_orbital": {"eV": 0.44, "percent_on_the_guest": 71}}, "0": {"nearest_atoms_Å": {"Se": [2.55, 2.58, 2.58, 2.68, 2.74, 2.74]}, "guest_off_its_site_Å": 0.02, "largest_move_of_a_host_atom_Å": 0.53, "the_cell's_moment_μB": 0, "highest_filled_orbital": {"eV": 0.31, "percent_on_the_guest": 71}, "lowest_empty_orbital": {"eV": 0.95, "percent_on_the_guest": 17}}}}, "HSE06": {"moments_and_shares": "Hirshfeld's and Voronoi's, in our DFT code", "nearest_atoms_of_the_replaced_atom_Å": {"Se": [3.07, 3.07, 3.07, 3.07, 3.07, 3.07]}, "by_charge": {"+1": {"nearest_atoms_Å": {"Se": [2.54, 2.56, 2.56, 2.61, 2.61, 2.65]}, "guest_off_its_site_Å": 0.05, "largest_move_of_a_host_atom_Å": 0.55, "the_cell's_moment_μB": 1, "moment_on_the_guest_μB": 0.79, "highest_filled_orbital": {"eV": -0.26, "percent_on_the_guest": 17}, "lowest_empty_orbital": {"eV": 0.97, "percent_on_the_guest": 50}}, "0": {"nearest_atoms_Å": {"Se": [2.54, 2.57, 2.57, 2.66, 2.72, 2.72]}, "guest_off_its_site_Å": 0.05, "largest_move_of_a_host_atom_Å": 0.56, "the_cell's_moment_μB": 0, "highest_filled_orbital": {"eV": -0.05, "percent_on_the_guest": 37}, "lowest_empty_orbital": {"eV": 1.15, "percent_on_the_guest": 3}}}}, "DD-RSH-CAM": {"moments_and_shares": "Hirshfeld's and Voronoi's, in our DFT code", "nearest_atoms_of_the_replaced_atom_Å": {"Se": [3.07, 3.07, 3.07, 3.07, 3.07, 3.07]}, "by_charge": {"+1": {"nearest_atoms_Å": {"Se": [2.54, 2.58, 2.59, 2.62, 2.63, 2.63]}, "guest_off_its_site_Å": 0.06, "largest_move_of_a_host_atom_Å": 0.56, "the_cell's_moment_μB": 1, "moment_on_the_guest_μB": 0.9, "highest_filled_orbital": {"eV": -0.36, "percent_on_the_guest": 10}, "lowest_empty_orbital": {"eV": 0.84, "percent_on_the_guest": 12}}, "0": {"nearest_atoms_Å": {"Se": [2.55, 2.58, 2.59, 2.67, 2.73, 2.73]}, "guest_off_its_site_Å": 0.04, "largest_move_of_a_host_atom_Å": 0.55, "the_cell's_moment_μB": 0, "highest_filled_orbital": {"eV": -0.25, "percent_on_the_guest": 22}, "lowest_empty_orbital": {"eV": 0.97, "percent_on_the_guest": 2}}}}}, "structure": {"host": {"relaxed_in": "r²SCAN+rVV10", "relaxed_by": "our DFT code", "cell": {"a": 6.141}, "sites": [["Pb", "4a", 0, 0, 0], ["Se", "4b", 0.5, 0.5, 0.5]], "starting_structure": "a measured one from the Crystallography Open Database"}, "defect_in_r²SCAN+rVV10": {"supercell_vectors_Å": [[9.211, 0.0, -9.211], [0.0, 9.211, -9.211], [9.211, 9.211, 0.0]], "the_16_nearest_atoms_from_the_guest_by_charge_Å": {"+3": [["Se", 0.0, 2.55, -0.01], ["Se", 0.0, -2.55, 0.0], ["Se", 0.0, 0.0, 2.6], ["Se", -2.6, 0.0, 0.0], ["Se", 2.61, 0.0, -0.01], ["Se", 0.0, 0.0, -2.61], ["Pb", 0.01, -3.05, -3.05], ["Pb", -3.04, -3.05, 0.01], ["Pb", 0.0, 3.05, 3.05], ["Pb", 3.05, 3.05, 0.0], ["Pb", -3.06, 0.0, -3.06], ["Pb", 3.06, 0.0, 3.06], ["Pb", -3.06, 3.06, 0.0], ["Pb", 0.0, 3.06, -3.06], ["Pb", 0.02, -3.05, 3.08], ["Pb", 3.08, -3.06, 0.01]], "+2": [["Se", 0.0, 2.58, 0.01], ["Se", 0.0, -2.6, 0.0], ["Se", -2.61, 0.01, 0.02], ["Se", -0.01, 0.02, 2.61], ["Se", 2.61, 0.02, 0.0], ["Se", 0.0, 0.01, -2.62], ["Pb", 0.01, -3.05, -3.02], ["Pb", -3.03, -3.04, 0.02], ["Pb", 3.05, -3.04, 0.01], ["Pb", 0.0, 3.07, -3.02], ["Pb", -3.05, 0.01, -3.04], ["Pb", 3.03, 3.07, 0.0], ["Pb", 0.0, -3.04, 3.06], ["Pb", 0.0, 3.07, 3.04], ["Pb", -3.03, 3.07, 0.01], ["Pb", 3.05, 0.01, 3.06]], "+1": [["Se", -0.01, 2.57, -0.01], ["Se", -0.01, -0.01, 2.58], ["Se", 2.58, -0.01, -0.01], ["Se", -2.64, -0.02, 0.0], ["Se", 0.0, -0.02, -2.65], ["Se", -0.03, -2.69, -0.02], ["Pb", -2.98, 0.01, -2.98], ["Pb", -2.92, 3.08, 0.07], ["Pb", 0.07, 3.09, -2.92], ["Pb", 0.07, -3.05, -2.96], ["Pb", -2.97, -3.05, 0.07], ["Pb", -2.99, 0.02, 3.13], ["Pb", 3.13, 0.02, -2.99], ["Pb", 0.08, -3.02, 3.13], ["Pb", 3.13, -3.02, 0.08], ["Pb", 0.08, 3.08, 3.09]], "0": [["Se", -0.03, 2.55, -0.04], ["Se", -0.01, 0.0, 2.58], ["Se", 2.58, -0.01, -0.01], ["Se", -0.04, -2.68, -0.04], ["Se", -2.74, -0.01, -0.05], ["Se", -0.06, -0.01, -2.74], ["Pb", 0.05, -3.02, -2.97], ["Pb", -2.97, -3.02, 0.05], ["Pb", -2.92, 3.08, 0.05], ["Pb", 0.05, 3.08, -2.92], ["Pb", -3.01, 0.02, -3.01], ["Pb", -2.95, 0.03, 3.09], ["Pb", 3.1, 0.03, -2.95], ["Pb", 0.08, -2.99, 3.13], ["Pb", 3.13, -2.99, 0.08], ["Pb", 0.08, 3.06, 3.08]]}}}, "notes": {"on all the methods": ["Charges from +4 to −4 were calculated, in a supercell of 54 atoms whose images lie 13.0 Å apart. There, at one mean-value k-point, away from Γ, VASP relaxed 86 defect structures with PBEsol, and then, with r²SCAN+rVV10, the best at each charge that the defect held. A relaxation stops, often at its first step in the second functional, once it is predicted to gain under 4 meV more in the first or 8 meV in the second (16 after its first step), and that gain is counted. One that runs out of steps may have up to 50 meV left. The size correction (after Kumagai and Oba) uses a static permittivity of over 200. Of the structures in PBEsol, 40 began from random distortions, at charges of +3, +2, +1, 0, −1 and −2, and eight of these came to no usable end. Where PBEsol left other forms near the best there, the lowest few were relaxed in r²SCAN+rVV10 too. Last, six in PBEsol began from the best structure of a nearby charge. That stage, with its finds carried to nearby charges, lowered the first supercell's own state by 0.15 eV at −1.", "An electron that might trap itself beside it wasn't sought.", "Only the nearest neighbours are listed, so longer bonds may be left out.", "Every value leaves out spin–orbit coupling, which in r²SCAN+rVV10 narrows the host's gap by 0.54 eV (95%).", "The host was relaxed with its symmetry kept. On a coarser k-mesh that both codes took, VASP's gap with the supercell's PAW files differs from our DFT code's in HSE06 by +0.020 eV (+2.7%), and in DD-RSH-CAM by +0.061 eV (+11.4%). The conduction-band bottom is set by our DFT code's gap, so depths below it from VASP's cells would change by as much against VASP's own.", "DD-RSH-CAM's share of exact exchange comes from the electronic permittivity in r²SCAN, and wasn't made self-consistent. Fitted to the screening in the random-phase approximation on r²SCAN's bands, its inverse range is 1.19 Å⁻¹.", "Spin–orbit coupling closes the host's gap in r²SCAN, or nearly does, and may invert its bands, so that gap's change may understate how far the edges move.", "The search can still miss a lower structure. In 91 settled defects of a random sample, twelve further random starting structures at each charge that they held lowered the least energy at some Fermi level by over 0.1 eV in 11, in r²SCAN's first supercell. The median of those falls was 0.4 eV (17% of the gap), and the largest 1.9 eV. Counting unstable charges too, 27 of 424 states fell by over 0.1 eV. This record's values include no such further random structures.", "At a charge of −1, the stage with random starts replaced the search's earlier state, for a gain of under 0.5 eV. That earlier state didn't go on to any larger supercell or hybrid, where it could be the lower. ", "To scale any error here, 0.1 eV is 14% of this crystal's gap in HSE06. The tests and other runs of ours that the methods' notes cite mostly used earlier builds of the programs."], "on r²SCAN+rVV10": ["Aligned by the mean electrostatic potential, HSE06's valence-band top lies 0.12 eV below r²SCAN+rVV10's, and its conduction-band bottom 0.03 eV above r²SCAN+rVV10's, whose gap is 0.57 eV with the supercell's settings. Unless it is said below, a deep level stays put while those edges move, so its depth changes by that edge's shift.", "With r²SCAN+rVV10, VASP also relaxed the states that are stable or nearly so in a larger supercell, of 128 atoms whose images lie 17.4 Å apart, and corrected them likewise. That changed their energies by +0.04 eV at +3, +0.07 eV at +2, +0.07 eV at +1, +0.07 eV at +1 with the hole trapped and +0.10 eV at 0. In that cell they and the perfect crystal were last relaxed with four k-points in place of one, which by itself changed their energies by up to 0.06 eV, except that a state with a trapped or a widely spread carrier kept one, and takes that change from a state without it. The results include those changes, while the structures and the relaxation that follows a capture are the first cell's. Any other charge takes the change of the nearest one that was repeated without a trapped carrier. Counting from the valence-band top, the first cell alone gave (+2/+1) at 0.17 eV; (+1/0) at 0.48 eV.", "No negative state was found to be stable in the gap (though the crossing (0/−1) lies only 0.32 eV inside the conduction band).", "At a charge of 0, it has 6 Se at 2.55 to 2.74 Å, where Pb had 6 Se at 3.07 Å. At a charge of +1, with one unpaired electron and 77% of the atoms' spin on one Ru, it has 6 Se at 2.57 to 2.69 Å, where Pb had 6 Se at 3.07 Å. At a charge of +2, with two unpaired electrons and 67% of the atoms' spin on one Ru, it has 6 Se at 2.58 to 2.62 Å, where Pb had 6 Se at 3.07 Å. At a charge of +3, with three unpaired electrons and 58% of the atoms' spin on one Ru, it has 6 Se at 2.55 to 2.61 Å, where Pb had 6 Se at 3.07 Å.", "At a charge of 0 the defect can capture a hole from the valence-band top, which frees 0.50 eV. The atoms then move, by 2.9 amu^½ Å in mass-weighted distance, and give 0.15 eV to phonons, so the emission peaks at 0.35 eV. Of that relaxation, 0.08 eV is the correction for the cell's size, mostly for the ions' polarisation beyond it. The motion and its forces are only those within the cell. They relax too little within the cell for the phonons' energy to be told from noise, but by a classical estimate the band is 0.21 eV wide at half its height at 300 K. As it came, that energy is 12 meV, for a Huang–Rhys factor of 12.0, which is only for information. The two states' parabolas cross 0.21 eV up, which is the classical barrier to capture without light. Any error in HSE06's gap passes into these energies. This isn't the light of a transition within Ru's own d or f shells, which wasn't calculated. With so little relaxation the barrier can't be told from noise either. In our tests of an earlier version of this method in GaN, emission peaks were 0.15 to 0.9 eV too low, or 4 to 26% of its gap. This capture's relaxation rests on one k-point in the first supercell, and has no usable check on more. ", "Where Ru has a partly filled d or f shell, its levels are less sure, since r²SCAN misplaces such a shell. That near the valence-band top, and at so high a charge, (+3/+2) and (+2/+1) may not lie in the gap at all, given the error of the correction for the cell's size.", "The level (+3/+2) lies inside r²SCAN's own valence band, and would leave the gap if it moved with that edge to HSE06's. The charge +2 is stable by only 0.07 eV, which is within this method's error, so it may not be stable at all.", "The chemical potentials rest on energies at 0 K in r²SCAN+rVV10, by our DFT code, of the elements, the host and any competing phases, each relaxed within its symmetry and searched for lower magnetic states in small cells. Those phases were picked from lists of known and predicted crystals by earlier calculations and learned potentials' estimates, so one may have been missed. Unmeasured cells that seem to be only the host with a little of the guest weren't counted."], "on HSE06": ["Our DFT code then relaxed the perfect cell and eleven of the defect's structures in HSE06, on the same lattice but without dispersion forces. The perfect cell's atoms hardly moved. The valence-band top is the perfect cell's highest level, moved by HSE06's step from its k-point to the true top, and the gap of 0.7 eV is HSE06's by our DFT code.", "At each structure's end our DFT code searched for a lower electronic state, with the net spin free. The atoms were held in that search, so it can miss a state that is lower only once they have moved. At a charge of −4 it found a state 0.08 eV lower, with a net moment of 0.0 μB, which isn't counted, since a carrier is in a band or a wide orbital there, which gains too much by exchange with itself in so small a cell.", "With r²SCAN+rVV10, VASP also relaxed the states that are stable or nearly so in a larger supercell, of 128 atoms whose images lie 17.4 Å apart, and corrected them likewise. That changed their energies by +0.04 eV at +3, +0.07 eV at +2, +0.07 eV at +1 and +0.10 eV at 0. In that cell they and the perfect crystal were last relaxed with four k-points in place of one, which by itself changed their energies by up to 0.06 eV, except that a state with a trapped or a widely spread carrier kept one, and takes that change from a state without it. HSE06 wasn't run in that cell, and its energies at those charges are given the same changes. Any other charge takes the change of the nearest one that was repeated without a trapped carrier. Where its own hole is spread and not trapped, that state takes the change of the one without it.", "As the Fermi level rises through the gap, the defect's charge goes from +1 to 0. (+1/0) lies 0.41 eV above the valence-band top and 0.31 eV below the conduction-band bottom. No negative state was found to be stable in the gap (though the crossing (0/−1) lies only 0.36 eV inside the conduction band).", "Counting from the valence-band top, the study from r²SCAN+rVV10's energies, in the same gap, has (+3/+2) at 0.02 eV; (+2/+1) at 0.17 eV; (+1/0) at 0.50 eV.", "At a charge of 0, it has 6 Se at 2.54 to 2.72 Å, where Pb had 6 Se at 3.07 Å. At a charge of +1, with one unpaired electron and 74% of the atoms' spin on one Ru, it has 6 Se at 2.54 to 2.65 Å, where Pb had 6 Se at 3.07 Å.", "In HSE06 some of the charge is in a band at a charge of −3, so that state is left out.", "The defect's own relaxation in HSE06 gained 0.03 eV at +3, 0.04 eV at +2, 0.02 eV at +1, 0.02 eV at 0, 0.02 eV at −1, 0.02 eV at −2 and 0.03 eV at −4.", "At a charge of 0 the defect can capture a hole from the valence-band top, which frees 0.41 eV. The atoms then move, by 3.2 amu^½ Å in mass-weighted distance, and give 0.16 eV to phonons, so the emission peaks at 0.26 eV. Of that relaxation, 0.09 eV is the correction for the cell's size, mostly for the ions' polarisation beyond it. The motion and its forces are only those within the cell. They relax too little within the cell for the phonons' energy to be told from noise, but by a classical estimate the band is 0.21 eV wide at half its height at 300 K. As it came, that energy is 13 meV, for a Huang–Rhys factor of 12.0, which is only for information. The two states' parabolas cross 0.10 eV up, which is the classical barrier to capture without light. Any error in HSE06's gap passes into these energies. This isn't the light of a transition within Ru's own d or f shells, which wasn't calculated. With so little relaxation the barrier can't be told from noise either. This hybrid's light, as it's calculated here, wasn't checked against measurement. This capture's relaxation rests on one k-point in the first supercell, and has no usable check on more. ", "Where Ru has a partly filled d or f shell, its levels are less sure, since its starting structures and spins come from semilocal functionals, and a hybrid too can misplace such a shell."], "on DD-RSH-CAM": ["Our DFT code then relaxed the perfect cell and eleven of the defect's structures in DD-RSH-CAM, on the same lattice but without dispersion forces. The perfect cell's atoms hardly moved. The valence-band top is the perfect cell's highest level, moved by DD-RSH-CAM's step from its k-point to the true top, and the gap of 0.5 eV is DD-RSH-CAM's by our DFT code. DD-RSH-CAM's share of exact exchange falls from 100% at short range to 6% at long range, which is the inverse of the crystal's electronic permittivity, and is half way between at 0.4 Å.", "At each structure's end our DFT code searched for a lower electronic state, with the net spin free. The atoms were held in that search, so it can miss a state that is lower only once they have moved. At a charge of −4 it found a state 0.28 eV lower, with a net moment of 2.0 μB, which isn't counted, since a carrier is in a band or a wide orbital there, which gains too much by exchange with itself in so small a cell.", "With r²SCAN+rVV10, VASP also relaxed the states that are stable or nearly so in a larger supercell, of 128 atoms whose images lie 17.4 Å apart, and corrected them likewise. That changed their energies by +0.04 eV at +3, +0.07 eV at +2, +0.07 eV at +1 and +0.10 eV at 0. In that cell they and the perfect crystal were last relaxed with four k-points in place of one, which by itself changed their energies by up to 0.06 eV, except that a state with a trapped or a widely spread carrier kept one, and takes that change from a state without it. DD-RSH-CAM wasn't run in that cell, and its energies at those charges are given the same changes. Any other charge takes the change of the nearest one that was repeated without a trapped carrier. Where its own hole is spread and not trapped, that state takes the change of the one without it.", "As the Fermi level rises through the gap, the defect's charge goes from +1 to 0. (+1/0) lies 0.27 eV above the valence-band top and 0.26 eV below the conduction-band bottom. No negative state was found to be stable in the gap (though the crossing (0/−1) lies only 0.15 eV inside the conduction band).", "Counting from the valence-band top, the study from r²SCAN+rVV10's energies, in HSE06's gap of 0.7 eV, has (+3/+2) at 0.02 eV; (+2/+1) at 0.17 eV; (+1/0) at 0.50 eV. That puts (+3/+2) 0.70 eV, (+2/+1) 0.55 eV and (+1/0) 0.22 eV below HSE06's conduction-band bottom.", "At a charge of 0, it has 6 Se at 2.55 to 2.73 Å, where Pb had 6 Se at 3.07 Å. At a charge of +1, with one unpaired electron and 89% of the atoms' spin on one Ru, it has 6 Se at 2.54 to 2.63 Å, where Pb had 6 Se at 3.07 Å.", "In DD-RSH-CAM some of the charge is in a band at a charge of −3, so that state is left out.", "The defect's own relaxation in DD-RSH-CAM gained 0.02 eV at +3, 0.03 eV at +2, 0.02 eV at +1, 0.01 eV at 0, 0.06 eV at −1, 0.02 eV at −2 and 0.02 eV at −4.", "At a charge of 0 the defect can capture a hole from the valence-band top, which frees 0.27 eV. The atoms then move, by 3.0 amu^½ Å in mass-weighted distance, and give 0.16 eV to phonons, so the emission peaks at 0.12 eV. Of that relaxation, 0.08 eV is the correction for the cell's size, mostly for the ions' polarisation beyond it. The motion and its forces are only those within the cell. They relax too little within the cell for the phonons' energy to be told from noise, but by a classical estimate the band is 0.21 eV wide at half its height at 300 K. As it came, that energy is 14 meV, for a Huang–Rhys factor of 11.6, which is only for information. The two states' parabolas cross 0.02 eV up, which is the classical barrier to capture without light. Any error in DD-RSH-CAM's gap passes into these energies. This isn't the light of a transition within Ru's own d or f shells, which wasn't calculated. With so little relaxation the barrier can't be told from noise either. By these energies so much of what the capture frees goes to phonons that it would hardly give light, so its peak and width are only for information. This hybrid's light, as it's calculated here, wasn't checked against measurement. This capture's relaxation rests on one k-point in the first supercell, and has no usable check on more. ", "Where Ru has a partly filled d or f shell, its levels are less sure, since its starting structures and spins come from semilocal functionals, and a hybrid too can misplace such a shell."]}, "run_times": ["HSE06 single point, with a search for lower states, in our DFT code, 2 runs (54 atoms): 352 to 1,531 s each on 8 vCPUs (AMD EPYC, Intel Xeon).", "HSE06 relaxation, with a search for lower states, in our DFT code, 12 runs (54 atoms): 225 to 5,199 s each on 8 vCPUs (AMD EPYC, Intel Xeon).", "HSE06 band edges of the host in our DFT code (2 atoms): 8 s on 16 vCPUs (AMD EPYC).", "DD-RSH-CAM single point, with a search for lower states, in our DFT code, 2 runs (54 atoms): 662 to 2,716 s each on 8 vCPUs (Intel Xeon).", "DD-RSH-CAM relaxation, with a search for lower states, in our DFT code, 12 runs (54 atoms): 717 to 15,750 s each on 8 vCPUs (AMD EPYC, Intel Xeon).", "DD-RSH-CAM band edges of the host in our DFT code (2 atoms): 8 s on 16 vCPUs (AMD EPYC).", "HSE06 single point of a reference in our DFT code, 2 runs (1 to 2 atoms): 21 to 35 s each on 8 vCPUs (AMD EPYC).", "r²SCAN+rVV10 single point, with a search for lower states, in our DFT code, 5 runs (54 atoms): 60 to 443 s each on 8 vCPUs (AMD EPYC, Intel Xeon).", "r²SCAN+rVV10 single point of a reference in our DFT code, 2 runs (1 to 2 atoms): 4 s each on 8 vCPUs (AMD EPYC).", "G₀W₀ of the host in our DFT code (2 atoms): 42 s on 16 vCPUs (Intel Xeon).", "G₀W₀ of a doped supercell in our DFT code (54 atoms): 77 s on 16 vCPUs (AMD EPYC)."]}